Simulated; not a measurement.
{"formula": "Cs2AgPuI6", "space_group": "C2/m", "property": "orbital make-up of the electronic states", "method": {"name": "r²SCAN+U (U = 1 eV on Pu), with Löwdin's projections of the states", "program": "dft", "known_error": "We haven't tested it with a U on an f shell, and without a U another choice of orbitals often changes a share by 10 to 60% of itself, and typically moves a centre by 0.1 eV, or by 0.3 for an early metal's d and 0.7 for a metal's p."}, "notes": ["The DFT code projects the states on free atoms' orbitals, made orthogonal by Löwdin's method, and our own script averages over energy, so counts and shares are approximate.", "A shell's centre is the mean energy of the middle 80% of its filled states, over all its element's atoms, and its marks are the means around their 10% and 90% points. Its count includes its share of the bonds, so a formally empty shell has one too.", "Energies are from the valence-band top, and states are counted down to −12 eV, or −17 for Cs 5p, Pu 6d and I 5p. A shell may have gaps between its marks, so its centre is a mean and needn't be a level. Weight in a distant band can pull a mark far out, and the centre too.", "The U lowers the filled states of the shell that it acts on and raises the empty ones, so these figures depend on its size.", "In reality the 5f states of Pu are much changed by spin–orbit coupling and by correlation, which are left out, so their figures are only a rough guide.", "The shares of the highest filled and the lowest empty state are means over any states that are degenerate with them. Those within 0.3 eV can differ, since a flatter band nearby can outweigh that state.", "The rest of the states lies in shells that aren't named, such as most elements' outer s, or in no orbital, as between the atoms. Most metals' empty p shells aren't projected on, so their neighbours' counts and shares take in part of that weight.", "The empty d shell of Cs isn't projected on, so the other atoms' shares take in part of that weight.", "The d shell of Pu is wide enough to take in part of the neighbours' states, so its weight in the filled states can be too high.", "These states are calculated without spin–orbit coupling, which would split Cs 5p and I 5p.", "The remaining notes are on the crystal's structure and ground state.", "r²SCAN+U can choose the wrong magnetic order, or give one to a crystal that really has none."], "caution": "The crystal's structure or ground state is in some doubt; see the notes after the results.", "values": {"filled_shells": {"Cs 5p": {"electrons_per_atom": 6.0, "centre_eV": -8.06, "lower_mark_eV": -8.1, "upper_mark_eV": -8.0}, "Ag 4d": {"electrons_per_atom": 9.9, "centre_eV": -2.77, "lower_mark_eV": -3.4, "upper_mark_eV": -1.1}, "Pu 6d": {"electrons_per_atom": 2.1, "centre_eV": null, "lower_mark_eV": null, "upper_mark_eV": -1.4}, "Pu 5f": {"electrons_per_atom": 5.3, "centre_eV": -0.93, "lower_mark_eV": -1.9, "upper_mark_eV": -0.3}, "I 5p": {"electrons_per_atom": 5.4, "centre_eV": -1.7, "lower_mark_eV": -3.0, "upper_mark_eV": -0.6}}, "shares_within_0.3_eV_of_the_valence_band_top_percent": {"I 5p": 70, "Ag 4d": 17, "Pu 5f": 11, "Pu 6d": 1, "the rest": 1}, "shares_within_0.3_eV_of_the_conduction_band_bottom_percent": {"Pu 5f": 90, "I 5p": 8, "the rest": 1}, "shares_of_the_highest_filled_state_percent": {"I 5p": 68, "Pu 5f": 16, "Ag 4d": 15, "the rest": 1}, "shares_of_the_lowest_empty_state_percent": {"Pu 5f": 93, "I 5p": 6, "the rest": 2}}, "structure": {"cell": {"a": 14.649, "b": 8.545, "c": 7.249, "beta": 94.56}, "sites": [["Cs", "4i", 0.3372, 0, 0.2528], ["Ag", "2a", 0, 0, 0], ["Pu", "2c", 0, 0, 0.5], ["I", "4i", 0.1682, 0, 0.7893], ["I", "8j", 0.0874, 0.2548, 0.2666]], "relaxed_in": "r²SCAN+U (U = 1 eV on Pu)", "starting_structure": "a calculated one from the Alexandria database"}, "ground_state": {"method": "r²SCAN+U", "program": "dft", "energy_above_hull_meV_per_atom": 0, "magnetic_order": "antiferromagnetic", "kind_of_order_is_decided_in_this_method": false}, "notes_on_the_results": {"notes": ["Part of Pu 6d lies far down, among the s bands, which pull its lower mark down to −11.9 eV, and can pull its centre too, which comes out at −3.79 eV, so neither is given as a value.", "The highest energy at which Cs 5p holds most of the states is −7.99 eV, and the next band begins 4.10 eV above that.", "The remaining notes are on the crystal's structure and ground state.", "The crystal's relaxation began in space group P-3m1 with 10 atoms in the primitive cell, and didn't keep that symmetry.", "The ground state's moments on plutonium are the spins alone, without the orbital moments that spin–orbit coupling brings. The real moments on plutonium, and their order, may be quite different, or they may vanish.", "The magnetic order is undecided, since the lowest states are too close to rank with confidence. The spins lie 7.2 Å or more apart and hardly couple, so they would be paramagnetic at all but the lowest temperatures.", "The electrons with a U may settle in several states, and this is the lowest that a search found in this cell. An order of f orbitals can distort a crystal far more here than it really does."]}, "run_times": {"this_property": ["r²SCAN+U single point with density of states (20 atoms, 36 k-points, 224-point k-mesh for the density of states, spin-polarised): 11 min on 16 vCPUs (Intel Xeon)."]}}